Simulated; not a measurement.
{"defect": "Mo in place of Al", "place": "9.0 Å from the electrode's outer plane at interface 1, in the amorphous Al₂O₃", "stack": "amorphous Al₂O₃ between Mo(110) electrodes", "series": ["Mo in place of the oxide's cation, in a stack of amorphous Al₂O₃ between Mo(110) electrodes, by its depth", "Impurities in place of the oxide's cation in the middle of the oxide, in a stack of amorphous Al₂O₃ between Mo(110) electrodes, by the element", "Mo in place of the oxide's cation in the middle of the oxide, for amorphous Al₂O₃ between electrodes, by the electrode"], "model": "The clean cell has 245 atoms and an area of 112 Å², with sides of 10.3 and 10.9 Å. It repeats the electrode and the oxide with no vacuum, so it's a shorted capacitor with two interfaces, whose outer planes of metal are 18.4 Å apart. The electrode is 5 atomic planes of bcc Mo(110). It has r²SCAN's lattice. The oxide has its exact formula, with no further oxygen for the electrode. So thin a glass lies partly in layers along the electrodes. The learned potential PET-MAD melted the oxide and cooled it over 19 ps to its bulk's density, with springs that kept the electrode whole and the layers from mixing. r²SCAN took the lowest of 3 such stacks, moved oxygen between its faces and its middle to let out a frozen charge, tried 56 local disturbances on it (none of the last round lowered it by over 0.06 eV), and relaxed its atoms and period. It is one model, and a real interface has many structures. A barrier comes from a straight line through the oxide's inner potentials, extended towards the metal, though in a glass they can bend. ", "method": "Plane-wave PAW DFT, with waves that fade out about a cutoff of 510 eV and end at 561, a shifted 2×2×1 k-mesh and 0.2 eV of Gaussian smearing, extrapolated to none. The meta-GGA r²SCAN and the screened hybrid HSE06 each relaxed all the atoms, and the meta-GGA LAK is a single point on r²SCAN's structures. Each functional's last run had a search for lower electronic states, and a free spin unless a note says otherwise. A hybrid gives the oxide the widest gap of these, and is the least suited to the metal. The learned potential PET-MAD relaxed 12 starts at this site. r²SCAN relaxed 3 of the resulting forms, and then the lowest with its ions moved as for a higher and a lower charge. HSE06 began from r²SCAN's lowest, from any near rival of another charge, and with those moves if a level lay near the Fermi level. Before r²SCAN's lowest form was chosen, another learned potential relaxed 64 distortions of the best so far, and r²SCAN relaxed 3 of the new forms that it gave. The lattice is the clean stack's. Every formation energy includes r²SCAN's step to a 4×4×1 mesh, which is −0.01 eV. The oxide's band edges are its bulk's in the same functional, lined up by the potential at its inner atoms. A glass's lie in the tails of its bands. The cell is neutral, so any charge on the defect comes from the electrodes, whose Fermi level sets it. Every value is for this cell's 8.9 × 10¹³ defects per cm², with no correction to a lone defect. Inside the oxide that density favours smaller charges, lowers a positive defect's levels and raises a negative one's. No value has vibrations or temperature.", "known_errors": "Against 10 measured barriers for electrons, in stacks with stoichiometric interfaces, HSE06 was 1.34 eV off on average (42% of their size), mostly too low. That failed our check, as it did no better between like cases than predicting no change. Against 8 measured barriers for electrons, in stacks with oxidised interfaces, HSE06 was 0.80 eV off on average (25% of their size), mostly too low. That failed our check, as it did no better between like cases than predicting no change. A defect's shift of the barrier had the measured sign in 9 of 9 cases in HSE06, as a median over sites, though 7 of those medians were under 0.1 eV. No formation energy or size of a shift was checked. Where this model's barriers differ from a real gate's, a defect inside the oxide can take another charge there, and its energy differs by about its charge times that. In r²SCAN, doubling the cell's area (at one k-point) lowered the formation energies of charged defects inside the oxide by 0.07 to 0.21 eV in HfO₂ (four cases, averaging 3.5% of their mean size) and by 0.4 to 0.5 eV in SiO₂ (three, 23%). It moved two in amorphous Al₂O₃ by −0.1 and +0.7 eV, the second of which had rebuilt the small cell's glass, and two at an interface by up to 0.06 eV. A harder search, from other random starts, agreed within 0.02 eV in 22 of 23 sampled cases, and lowered one O vacancy in a glass by 1.4 eV (23%). Both used only PET-MAD. Further starts from another learned potential lowered 5 of 50 cases by over 0.1 eV, by a median of 0.4 eV (19%) and up to 4.8, and the method says whether this case had those. No search annealed, so a lower form can still be missed, above all in a glass.", "notes": ["In r²SCAN the bonding also changed over 5 Å from the defect (O94–Al141), which is particular to this model, and the bands' shifts include that dipole.", "In HSE06 charge 0 is only 0.06 eV higher.", "In r²SCAN charge +1 is only 0.10 eV higher, and may well be the lower for a lone defect.", "By a continuum model that is good to about a factor of two, with a charge of +1 its periodic copies raise the formation energy by roughly 0.1 eV, against a lone defect's between the same electrodes.", "In LAK the program warned that some Bader basins are unstable, as they can be in a metal, so those atoms' charges are less sure."], "conventions": "A formation energy exchanges atoms with bcc Mo and fcc Al. A solid element has its r²SCAN structure and no spin, and a hybrid's energy for a metal is a doubtful zero. Edges and peaks count from the Fermi level, and the near atoms' places from the defect, with z rising through the oxide from interface 1 to 2. The barrier runs from the Fermi level to the oxide's conduction edge, and HSE06's is for its own relaxed stack. The bands' shift fades towards a far electrode because the two are shorted. A peak is one in the density of Kohn–Sham states on the oxide's atoms near the defect, between −5 and +2.8 eV, and isn't a charge transition level. An orbital of both spins that lay wholly on those atoms would count as two states. The defect's charge state counts from the clean site, and is inferred from the count of electrons, the spin and the electrode's gain of Bader electrons, where those agree. Other charge states are given if they were found within 0.7 eV in r²SCAN, or 0.35 in HSE06. The electrode's gain is a tenth to four fifths of the charge, since the oxide's polarisation offsets part of it, and its outer layer can take part.", "the_site_in_the_clean_stack_in_r²SCAN": [{"atom": "Al225", "bonds_angstrom": ["O 1.74", "O 1.79", "O 1.82", "O 1.83"], "bader_charge": 2.58}], "formation_energy_eV": {"HSE06": 4.56, "LAK": 4.19, "r²SCAN": 4.77}, "inferred_charge_state": {"HSE06": "+1", "LAK": "0", "r²SCAN": "0"}, "other_charge_states_found_eV_higher": {"HSE06": {"0": 0.06}, "LAK": {"+1": 0.35}, "r²SCAN": {"+1": 0.1}}, "electron_barrier_of_the_clean_interface_eV": {"HSE06": 1.84, "LAK": 1.63, "r²SCAN": 1.53}, "agreement_of_the_functionals": {"formation_energy": "the same sign in all, with a spread of 0.58 eV, or 13% of its mean size"}, "relaxed_structure": {"HSE06": {"bonds_angstrom": {"Mo246": {"O113": 1.81, "O184": 1.86, "O242": 1.97, "O158": 1.98}}, "new_bonds_between_host_atoms_angstrom": {"O102–Al159": 2.27, "Al159–O175": 1.95, "Al159–O230": 2.0, "Al173–O184": 2.0}, "broken_bonds_angstrom": {"Al159–O184": 3.7}, "largest_move_of_a_host_atom_angstrom": {"within 5 Å": 1.3, "beyond": 0.45}, "near_atoms_angstrom": {"Mo246": [0.0, 0.0, 0.0], "O113": [0.1, -1.71, -0.58], "O184": [1.0, 0.38, 1.53], "O242": [0.57, 1.64, -0.94], "O158": [-1.64, 1.1, -0.07], "Al92": [-0.97, 2.41, -1.49], "O221": [0.18, 0.37, -3.24], "Al131": [0.55, 1.59, 2.85], "Al177": [2.12, 2.41, -1.06], "O146": [3.12, 1.46, -0.05], "O85": [-2.04, -1.47, 2.37], "Al173": [2.75, 1.31, 1.8], "O220": [-2.73, -2.29, 0.2], "Al144": [-0.02, -3.25, -1.53], "Al97": [-2.17, 2.71, 1.08], "Al81": [-3.39, 0.95, -0.97], "O87": [1.59, 2.77, 1.78]}}, "r²SCAN": {"bonds_angstrom": {"Mo246": {"O158": 2.03, "O184": 2.05, "O242": 2.1, "O85": 2.16, "O113": 2.29}}, "new_bonds_between_host_atoms_angstrom": {"O94–Al141": 2.04, "O113–Al194": 2.01, "O113–Al207": 1.95, "Al131–O163": 1.96, "Al173–O184": 1.92}, "broken_bonds_angstrom": {"O85–Al215": 3.0, "Al131–O184": 2.58, "Al135–O198": 2.92}, "largest_move_of_a_host_atom_angstrom": {"within 5 Å": 1.16, "beyond": 0.32}}}, "other_minima_without_the_electronic_search": {"HSE06": [{"eV_higher": 0.06, "bonded_to": "five O", "spin_in_the_oxide_muB": 3.0}, {"eV_higher": 0.16, "bonded_to": "five O", "spin_in_the_oxide_muB": 2.0}], "r²SCAN": [{"eV_higher": 0.1, "bonded_to": "four O", "spin_in_the_oxide_muB": 2.0}, {"eV_higher": 0.17, "bonded_to": "five O", "spin_in_the_oxide_muB": 2.0}]}, "electrons": {"HSE06": {"oxide_edges_nearest_the_defect_in_the_clean_stack_eV": {"valence": -3.64, "conduction": 1.8}, "those_edges_as_the_layer_of_defects_shifts_them_eV": {"valence": -3.96, "conduction": 1.48}, "peaks_that_it_adds_in_that_gap": [{"eV": -2.54, "state": "filled", "states_on_the_near_atoms": 1.0, "mostly_on": ["Mo246"]}, {"eV": -2.08, "state": "filled", "states_on_the_near_atoms": 1.0, "mostly_on": ["Mo246", "O184"]}, {"eV": 1.37, "state": "empty", "states_on_the_near_atoms": 2.7, "mostly_on": ["Mo246"]}], "bader_electrons_gained_by_the_electrode": 0.33, "bader_charges": {"Mo246": 2.27, "O113": -1.33, "O184": -1.38, "O242": -1.53, "O158": -1.51}, "their_changes_from_the_clean_stack": {"O113": 0.37, "O184": 0.34, "O242": 0.19, "O158": 0.21}, "spin_on_the_near_atoms_muB": 1.96, "shift_of_the_oxide's_bands_eV_by_distance_from_that_interface": {"4 Å": -0.18, "7 Å": -0.36, "10 Å": -0.3, "12 Å": -0.23, "15 Å": -0.17}}, "LAK": {"oxide_edges_nearest_the_defect_in_the_clean_stack_eV": {"valence": -2.94, "conduction": 1.54}, "those_edges_as_the_layer_of_defects_shifts_them_eV": {"valence": -3.03, "conduction": 1.45}, "peaks_that_it_adds_in_that_gap": [{"eV": -2.78, "state": "filled", "states_on_the_near_atoms": 1.5, "mostly_on": ["O221", "O242"]}, {"eV": -1.28, "state": "filled", "states_on_the_near_atoms": 2.4, "mostly_on": ["Mo246"]}, {"eV": 1.29, "state": "empty", "states_on_the_near_atoms": 0.9, "mostly_on": ["Mo246"]}], "bader_electrons_gained_by_the_electrode": -0.05, "bader_charges": {"Mo246": 1.92, "O158": -1.54, "O184": -1.55, "O242": -1.61, "O85": -1.61, "O113": -1.64}, "their_changes_from_the_clean_stack": {"O158": 0.19, "O184": 0.18, "O242": 0.13, "O85": 0.11, "O113": 0.07}, "spin_on_the_near_atoms_muB": 2.93, "shift_of_the_oxide's_bands_eV_by_distance_from_that_interface": {"4 Å": 0.15, "6 Å": 0.13, "10 Å": -0.11, "12 Å": -0.31, "15 Å": -0.07}}, "r²SCAN": {"oxide_edges_nearest_the_defect_in_the_clean_stack_eV": {"valence": -2.91, "conduction": 1.46}, "those_edges_as_the_layer_of_defects_shifts_them_eV": {"valence": -3.0, "conduction": 1.37}, "peaks_that_it_adds_in_that_gap": [{"eV": -2.77, "state": "filled", "states_on_the_near_atoms": 1.6, "mostly_on": ["O221", "O242"]}, {"eV": -1.19, "state": "filled", "states_on_the_near_atoms": 2.0, "mostly_on": ["Mo246"]}, {"eV": 1.25, "state": "empty", "states_on_the_near_atoms": 0.9, "mostly_on": ["Mo246"]}], "bader_electrons_gained_by_the_electrode": -0.01, "bader_charges": {"Mo246": 1.89, "O158": -1.53, "O184": -1.53, "O242": -1.6, "O85": -1.6, "O113": -1.63}, "their_changes_from_the_clean_stack": {"O158": 0.19, "O184": 0.19, "O242": 0.13, "O85": 0.12, "O113": 0.07}, "spin_on_the_near_atoms_muB": 2.93, "shift_of_the_oxide's_bands_eV_by_distance_from_that_interface": {"4 Å": 0.14, "6 Å": 0.13, "10 Å": -0.11, "12 Å": -0.31, "15 Å": -0.07}}}, "run_times": ["search of the defect's forms with the learned potential PET-MAD (245 atoms): 211 s on 16 vCPUs (Intel Xeon).", "relaxation with r²SCAN, 10 runs (245 atoms): 64 to 2,195 s each on 16 vCPUs (AMD EPYC, AMD EPYC 9755, Intel Xeon, Intel Xeon 6975P-C).", "single point with r²SCAN, 5 runs (245 atoms): 315 to 1,475 s each on 16 vCPUs (AMD EPYC, AMD EPYC 9755, AMD EPYC 9R45, Intel Xeon).", "relaxations with a learned potential, and not DFT (245 atoms): 16 s on one shared H100.", "single point with r²SCAN (245 atoms): 569 s on 32 vCPUs (Intel Xeon).", "single point with HSE06, 2 runs (245 atoms): 130 to 140 s each on one H200.", "relaxation with HSE06 (245 atoms): 34 s on one H200.", "relaxation with HSE06, 7 runs (245 atoms): 1,115 to 5,461 s each on 32 vCPUs (AMD EPYC, AMD EPYC 9755, Intel Xeon).", "run in the DFT code that needed a larger machine, 2 runs (245 atoms): 1,842 to 5,074 s each on 32 vCPUs (AMD EPYC, AMD EPYC 9755).", "single point with HSE06, 2 runs (245 atoms): 134 to 153 s each on one H100.", "relaxation with HSE06 (245 atoms): 32 s on one H100.", "single point with LAK, 4 runs (245 atoms): 856 to 2,581 s each on 16 vCPUs (AMD EPYC, AMD EPYC 9755, Intel Xeon)."]}